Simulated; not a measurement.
{"formula": "ZrTi2Nb2", "space_group": "P2/c", "property": "relaxed structure and formation energy", "method": {"name": "r²SCAN", "program": "dft", "known_error": "On alloys and other crystals with few anions or none in our tests, it missed measured formation enthalpies by 0.05 eV per atom and volumes by 1.5% on average. Its competing phases and elements may have used any of our builds. Put on one zero, their energies agreed within 0.13 meV per atom in nine of ten, but about one magnetic run in fifty ended in another state."}, "notes": ["A learned potential took the relaxation's first steps, and DFT finished it. No distortion of lower symmetry was looked for, except any that an order of spins or orbitals brings, so the crystal may be unstable against one.", "The hull is built from a list of measured and predicted phases of these elements, in the same method. Most of those were relaxed by a learned potential and then loosely by DFT, which in a few left the potential's cell as it was.", "In our tests the cohesive energies of 22 transition metals missed by 0.4 eV per atom on average, and a compound carries its elements' errors in proportion.", "The states at the Fermi level are averaged over about 0.1 eV.", "The formation energy is relative to ω-Zr (lower in r²SCAN than its usual form), ω-Ti (lower in r²SCAN than its usual form) and bcc Nb.", "Our list of phases has no other structure of this formula, so none was compared."], "caution": "Some of these results are doubtful; see the notes after them.", "values": {"formation_energy_eV_per_atom": 0.092, "energy_above_hull_meV_per_atom": 92, "cohesive_energy_eV_per_atom": 5.49, "band_gap_eV": 0.0, "states_at_fermi_level_per_eV_per_atom": 1.28, "unenhanced_sommerfeld_coefficient_mJ_per_K2_per_mol_of_atoms": 3.03, "density_g_per_cm3": 6.62, "volume_Å3_per_atom": 18.7, "magnetic_order": "antiferromagnetic", "kind_of_order_is_decided_in_this_method": false, "net_moment_μB_per_formula_unit": 0.0, "dimensions_of_bonding": 3, "is_polar": false, "nearest_neighbours_Å": {"Nb–Nb": 2.64, "Ti–Nb": 2.7, "Zr–Ti": 2.85}, "neighbours": {"Zr": "6 Ti (2 at 2.85, 2 at 2.93 and 2 at 2.98 Å) and 8 Nb at 2.97 to 3.58 Å", "Ti": "7 Nb at 2.70 to 3.45 Å, 3 Ti (1 at 2.84, 1 at 3.14 and 1 at 3.34 Å) and 3 Zr (1 at 2.85, 1 at 2.93 and 1 at 2.98 Å)", "Nb": "3 Nb (1 at 2.64, 1 at 2.94 and 1 at 3.10 Å), 7 Ti at 2.70 to 3.45 Å and 4 Zr at 2.97 to 3.58 Å"}, "lowest_mixture_of_other_formulas": [{"formula": "Nb", "share_of_atoms": 0.4}, {"formula": "Ti", "share_of_atoms": 0.4}, {"formula": "Zr", "share_of_atoms": 0.2}], "energy_above_that_mixture_meV_per_atom": 92}, "structure": {"cell": {"a": 5.715, "b": 4.875, "c": 7.83, "beta": 120.99}, "sites": [["Zr", "2e", 0, 0.1968, 0.25], ["Ti", "4g", 0.2118, 0.2976, 0.6625], ["Nb", "4g", 0.3975, 0.2396, 0.0555]], "relaxed_in": "r²SCAN", "before_relaxation": {"source": "a calculated one from the Alexandria database", "space_group": "C2/m", "cell": {"a": 8.146, "b": 4.741, "c": 5.571, "beta": 120.24}, "sites": [["Zr", "2a", 0, 0, 0], ["Ti", "4i", 0.4082, 0, 0.2094], ["Nb", "4i", 0.1976, 0, 0.6027]]}}, "notes_on_the_results": {"notes": ["The crystal's relaxation began in space group C2/m with 5 atoms in the primitive cell, and didn't keep that symmetry.", "The magnetic order is undecided, since the lowest states are too close to rank with confidence. DFT often gives a metal weak moments that the real one lacks, so this one's may not be real."]}, "run_times": {"relaxation_and_ground_state": ["The learned potential PET-MAD, first guess at the structure, which DFT may not use (5 atoms): 13 s on 4 vCPUs (AMD EPYC).", "r²SCAN single point, 13 runs (5 atoms): from 8 s (100 k-points, spin-polarised) to 22 s (360 k-points, spin-polarised, light settings) on 4 vCPUs (AMD EPYC), summing to 3.3 min.", "r²SCAN single point, 24 runs (spin-polarised): from 8 s (10 atoms, 192 k-points, light settings) to 50 s (20 atoms, 240 k-points) on 16 vCPUs (AMD EPYC), summing to 6.2 min.", "r²SCAN relaxation, 17 runs (spin-polarised): from 14 s (5 atoms, 400 k-points, 7 steps) to 2.4 min (20 atoms, 120 k-points, 11 steps) on 16 vCPUs (AMD EPYC), summing to 15 min.", "r²SCAN single point with band energies (20 atoms, 240 k-points, bands at 207 k-points, spin-polarised): 60 s on 16 vCPUs (AMD EPYC).", "Together these used 6.1 vCPU-hours."]}}